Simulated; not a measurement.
{"formula": "LaAsOSe2", "space_group": "P4/nmm", "property": "relaxed structure and formation energy", "method": {"name": "r²SCAN+rVV10", "program": "dft", "known_error": "On layered crystals in our tests, it missed measured formation enthalpies by 0.08 eV per atom and volumes by 1.9% on average. Its competing phases and elements may have used one too. Put on one zero, their energies agreed within 0.13 meV per atom in nine of ten, but about one magnetic run in fifty ended in another state."}, "notes": ["A learned potential took the relaxation's first steps, and DFT finished it. No distortion of lower symmetry was looked for, except any that an order of spins or orbitals brings, so the crystal may be unstable against one.", "The hull is built from a list of measured and predicted phases of these elements, in the same method. Most of those were relaxed by a learned potential and then loosely by DFT, which in a few left the potential's cell as it was.", "A label such as Se1 counts that element's sites, in the structure's order.", "Our list of phases has no other structure of this formula, so none was compared."], "caution": "Some of these results are doubtful; see the notes after them.", "structure": {"origin_choice": 2, "cell": {"a": 3.962, "c": 14.083}, "sites": [["La", "2c", 0.25, 0.25, 0.0909], ["As", "2c", 0.25, 0.25, 0.6302], ["O", "2a", 0.75, 0.25, 0], ["Se", "2c", 0.25, 0.25, 0.3956], ["Se", "2c", 0.25, 0.25, 0.797]], "relaxed_in": "r²SCAN+rVV10", "before_relaxation": {"source": "a calculated one from the Alexandria database", "space_group": "P4/nmm", "origin_choice": 2, "cell": {"a": 3.989, "c": 14.307}, "sites": [["La", "2c", 0.25, 0.25, 0.0894], ["As", "2c", 0.25, 0.25, 0.63], ["O", "2a", 0.75, 0.25, 0], ["Se", "2c", 0.25, 0.25, 0.3985], ["Se", "2c", 0.25, 0.25, 0.7971]]}}, "values": {"formation_energy_eV_per_atom": -1.734, "energy_above_hull_meV_per_atom": 62, "cohesive_energy_eV_per_atom": 4.84, "band_gap_eV": 0.35, "gap_is_direct": false, "least_direct_gap_eV": 0.36, "density_g_per_cm3": 5.83, "volume_Å3_per_atom": 22.1, "magnetic_order": "none", "dimensions_of_bonding": 2, "is_polar": false, "nearest_neighbours_Å": {"As–Se": 2.35, "La–O": 2.36}, "neighbours": {"La": "4 O at 2.36 Å and 4 Se at 3.22 Å [1 more Se at 4.14 Å]", "As": "5 Se (1 at 2.35 and 4 at 2.82 Å) [AsSe₅ square pyramid]", "O": "4 La at 2.36 Å", "Se1": "4 As at 2.82 Å", "Se2": "1 As at 2.35 Å and 4 La at 3.22 Å"}, "shortest_distances_of_other_pairs_Å": {"La–La": 3.79}, "lowest_mixture_of_other_formulas": [{"formula": "La4O4Se3", "space_group": "Amm2", "share_of_atoms": 0.55, "formation_energy_eV_per_atom": -3.163, "structure_is_from": "the Materials Project"}, {"formula": "As2Se3", "space_group": "P2_1/c", "share_of_atoms": 0.417, "formation_energy_eV_per_atom": -0.137, "structure_is_from": "the Materials Project"}, {"formula": "As", "share_of_atoms": 0.033}], "energy_above_that_mixture_meV_per_atom": 62}, "notes_on_the_results": {"notes": ["With a gap as narrow as this crystal's, r²SCAN+rVV10 can put the wrong valley lowest, as it does in Ge.", "Through its 4 O and 4 Se, La shares faces with 4 La, edges with 4 La, and corners with 4 La and 4 As. Through its 5 Se, As shares edges with 4 As, and corners with 4 La and 4 As (As–Se–As 165°).", "The strongest bonds, judged by their lengths, form layers, and the shortest contact between those is As–Se at 3.30 Å.", "The formation energy is relative to double hcp La, grey As, O₂ molecules and trigonal Se.", "No moments survive from a start with parallel spins.", "The band gap is indirect, from a point near k = (0.48, 0, 0.01) to a point near k = (0.47, 0, 0.46). At their nearest, the two edges' k-points lie 0.20 Å⁻¹ apart. The least direct gap lies at a point near k = (0.48, 0, 0.44). Here k is in the reciprocal axes of the conventional cell.", "In r²SCAN+rVV10, a gap as narrow as this crystal's is often half the real one, or less."]}, "run_times": {"relaxation_and_ground_state": ["The learned potential PET-MAD, first guess at the structure, which DFT may not use (10 atoms): 13 s on 4 vCPUs (AMD EPYC).", "r²SCAN+rVV10 single point, 2 runs (10 atoms): 13 s (50 k-points, spin-polarised) and 15 s (256 k-points) on 4 vCPUs (AMD EPYC).", "r²SCAN+rVV10 relaxation (10 atoms, 100 k-points, 8 steps): 26 s on 4 vCPUs (AMD EPYC).", "r²SCAN+rVV10 relaxation (10 atoms, 196 k-points, 5 steps): 15 s on 16 vCPUs (AMD EPYC).", "r²SCAN+rVV10 single point with band energies (10 atoms, 128 k-points, bands at 72 k-points): 10 s on 16 vCPUs (AMD EPYC).", "r²SCAN+rVV10 single point with band energies, 5 runs (10 atoms, 128 k-points): from 11 s (bands at 16 k-points) to 16 s (bands at 48 k-points) on 4 vCPUs (AMD EPYC), summing to 71 s.", "Together these used 16 vCPU-minutes."]}}